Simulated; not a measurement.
{"formula": "Fe2BP3O12", "space_group": "P6_3/m", "property": "altermagnetism and spin splitting", "method": {"name": "r²SCAN+U (U = 2.5 eV on Fe)", "program": "dft", "known_error": "Its classing of a given order agreed with a second analysis for all 137 antiferromagnets in our tests, and r²SCAN overstated the largest splitting by 40% in the one metal that we set against photoemission (Yang et al., arXiv:2405.12575)."}, "notes": ["These values belong to the calculated collinear order, which may well not be the real one, and another order would have others.", "A mean splitting is over a k-mesh with points where symmetry allows no splitting, which in our tests made it typically 5% too low, and can hide most of a small one.", "The search can miss an order that alternates from cell to cell, which would be no altermagnet. In our tests on 166 altermagnets that such a search had put below all other sorts of order, a missed one cut that lead by over 25% in a quarter of them, and lay below the altermagnet in two.", "The remaining notes are on the crystal's structure and ground state.", "In our tests on oxides, the gap in r²SCAN with a U missed measured ones by 0.5 eV on average, and was about as often too wide as too narrow.", "r²SCAN+U can choose the wrong magnetic order, or give one to a crystal that really has none."], "structure": {"cell": {"a": 8.037, "c": 7.44}, "sites": [["Fe", "4f", "1/3", "2/3", 0.0485], ["B", "2a", 0, 0, 0.25], ["P", "6h", 0.3601, 0.0452, 0.25], ["O", "6h", 0.0577, 0.1903, 0.25], ["O", "6h", 0.1251, 0.5219, 0.25], ["O", "12i", 0.1629, 0.7298, 0.5798]], "relaxed_in": "r²SCAN+U (U = 2.5 eV on Fe)", "starting_structure": "a measured one from the Crystallography Open Database"}, "values": {"is_altermagnet": true, "largest_spin_moment_within_a_sphere_μB": 4.02, "wave_type": "g", "mean_splitting_in_the_top_1_eV_of_filled_states_eV": 0.015, "mean_splitting_in_the_bottom_1_eV_of_empty_states_eV": 0.004, "largest_splitting_in_those_filled_states_eV": 0.095, "is_clearly_below_other_sorts_of_order": null, "best_other_order_less_best_altermagnet_meV_per_magnetic_atom": 1.3}, "ground_state": {"method": "r²SCAN+U", "program": "dft", "energy_above_hull_meV_per_atom": 0, "magnetic_order": "antiferromagnetic"}, "notes_on_the_results": {"notes": ["In the calculated order, spins are opposed in all of the Fe–Fe pairs at 3.00 Å. The real crystal's pattern can be another.", "It is an altermagnet, of g-wave type. No translation or inversion takes one spin's atoms to the other's, but a sixfold screw rotation does. So the two spins' bands are split, with a sign that changes across four surfaces through Γ. Of the orders that were searched, the best that isn't an altermagnet lies 1.3 meV per Fe higher. That compares the best order of each sort on the structure and k-points of the search's rougher runs, and so leaves out what each gains by relaxing. Some planes of its magnetic atoms lie 4.6 Å apart, and with the spins reversed in every other period across those it would be no altermagnet. With no atom moved, that order lies 2.5 meV per Fe higher. The energy that is given for the best other order counts that one too.", "The splittings leave out spin–orbit coupling, and are between each band and the same band of the other spin at its k-point. The largest splitting found in the top 1 eV of the filled states is 0.095 eV, between −0.81 and −0.71 eV from the valence top, at a point near k = (0.3, 0.2, 0.33). Bands are paired in order of energy, which understates a splitting where they cross. Here k is in the reciprocal axes of the conventional cell."]}, "run_times": {"this_property": ["r²SCAN+U single point, 2 runs (spin-polarised): 10 s (36 atoms, 48 k-points) and 28 s (72 atoms, 24 k-points) on 16 vCPUs (AMD EPYC)."]}}